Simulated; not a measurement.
{"formula": "ScSI", "space_group": "Pmmn", "property": "relaxed structure and ground state", "method": {"name": "r²SCAN", "program": "VASP 6.6.1", "in_general": "The crystal is relaxed with density functional theory in VASP, a plane-wave PAW code, using r²SCAN, a meta-GGA functional, with spin. DFT starts from a learned potential's guess (PET-MAD or PET-OMat) where that lies near the starting structure, and from the starting structure too where the guess goes far. A few collinear magnetic orders are tried wherever a moment survives, and the relaxation keeps the starting symmetry unless such an order lowers it. All this is at 0 K, for perfectly ordered crystals, without zero-point energy, spin–orbit coupling, a Hubbard U or long-range dispersion forces. VASP gives the energies, forces and stresses, and our own optimiser moves the atoms and the cell, with the stress corrected for the finite cutoff.", "caveats": ["Spin–orbit coupling, which is left out, may narrow this gap. In our tests on 207 iodides, pooled over methods from PBE and r²SCAN to hybrids and G₀W₀, it took 0.2 eV off the gap in the median, and up to 0.5."]}, "structure": {"origin_choice": 2, "cell": {"a": 3.922, "b": 5.079, "c": 9.366}, "sites": [["Sc", "2a", 0.25, 0.25, 0.1087], ["S", "2b", 0.25, 0.75, 0.0709], ["I", "2b", 0.25, 0.75, 0.6648]], "relaxed_in": "r²SCAN", "starting_structure": "a calculated one, made by putting other elements into a structure from the Materials Project or the Crystallography Open Database and relaxing it with the learned potential PET-OMat", "before_relaxation": {"space_group": "Pmmn", "origin_choice": 2, "cell": {"a": 3.927, "b": 5.105, "c": 10.147}, "sites": [["Sc", "2a", 0.25, 0.25, 0.0992], ["S", "2b", 0.25, 0.75, 0.0671], ["I", "2b", 0.25, 0.75, 0.6909]]}}, "values": {"volume_Å3_per_atom": 31.09, "density_g_per_cm3": 3.63, "formation_energy_eV_per_atom": -1.884, "cohesive_energy_eV_per_atom": 4.62, "band_gap_eV": 2.11, "least_direct_gap_eV": 2.12, "magnetic_order": "none"}, "notes_on_the_results": {"notes": ["Relaxed ScSI: space group Pmmn, 6 atoms in the primitive cell, 31.09 Å³ per atom, 3.63 g/cm³", "Neighbours: Sc has 4 S (2 at 2.56 and 2 at 2.58 Å) and 2 I at 2.89 Å [ScS₄I₂ octahedron, angles 85 to 99°]. S has 4 Sc (2 at 2.56 and 2 at 2.58 Å). I has 2 Sc at 2.89 Å (86° apart). The shortest Sc–Sc distance is 3.80 Å.", "The strongest bonds, judged by their lengths, form layers, and the shortest contact between those is I–I at 4.45 Å.", "DFT ends in this structure both from the starting structure and from a learned potential's guess.", "Formation energy: −1.884 eV per atom, from hcp Sc (space group P6_3/mmc, ferromagnetic in r²SCAN, unlike the real metal; the moments lower it by about 40 meV per atom), orthorhombic S₈ (space group Fddd) and solid I₂ (space group Cmce).", "Magnetism: no moments survive from a start with parallel spins.", "Band gap (r²SCAN): 2.11 eV, indirect, from Γ to a point near k = (0.12, 0, 0.5). The least direct gap is 2.12 eV, at Γ. Spin–orbit coupling, which is left out, may narrow this gap. In our tests on 207 iodides, pooled over methods from PBE and r²SCAN to hybrids and G₀W₀, it took 0.2 eV off the gap in the median, and up to 0.5. Here k is in the reciprocal axes of the conventional cell."]}, "run_times": {"this_calculation": ["VASP, r²SCAN single point, 2 runs (6 atoms, 24 k-points, spin-polarised, light settings): 67 to 72 s each on 4 vCPUs (AMD EPYC).", "The learned potential PET-OMat, finite-difference Hessian to precondition DFT's relaxation, 4 runs (6 atoms): 10 to 12 s each on 4 vCPUs (AMD EPYC), summing to 43 s.", "VASP, r²SCAN relaxation, 4 runs (6 atoms): from 1.8 min (16 k-points, 3 steps) to 4.7 min (96 k-points, 3 steps) on 4 vCPUs (AMD EPYC), summing to 12 min.", "VASP, r²SCAN single point with band energies (6 atoms, 48 k-points, bands at 116 k-points): 4.1 min on 4 vCPUs (AMD EPYC).", "Together these used 76 vCPU-minutes."]}}